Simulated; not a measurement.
{"formula": "CaGeSe2", "space_group": "P2_1/m", "property": "electric field gradients and quadrupole couplings", "method": {"name": "r²SCAN+rVV10", "program": "dft", "known_error": "In our tests on 74 crystals, 83 quadrupole couplings of various elements lay typically 10% from the measured ones, and within 25% four times in five, though small ones can be far off."}, "notes": ["The gradients are for atoms at rest. Vzz is the tensor's principal value of largest size. A coupling is the size of eQVzz/h, for the isotope's tabulated quadrupole moment Q (Stone, IAEA, INDC(NDS)-0833, 2021). A site's number counts its element's sites in the structure's order."], "caution": "The crystal's structure or ground state is in some doubt; see the notes after the results.", "structure": {"cell": {"a": 4.179, "b": 4.041, "c": 12.331, "beta": 108.93}, "sites": [["Ca", "2e", 0.1225, 0.25, 0.3723], ["Ge", "2e", 0.5765, 0.25, 0.8757], ["Se", "2e", -0.1742, 0.25, 0.1209], ["Se", "2e", 0.3766, 0.25, 0.6286]], "relaxed_in": "r²SCAN+rVV10", "starting_structure": "a calculated one from the Open Quantum Materials Database"}, "values": {"sites": {"Ca": {"Vzz_1e21_V_per_m2": 0.99, "asymmetry": 0.46, "Vzz_axis": "towards a neighbouring Se", "isotope": "43Ca", "quadrupole_coupling_size_MHz": 0.981, "highest_NQR_line_MHz": 0.205}, "Ge": {"Vzz_1e21_V_per_m2": 5.97, "asymmetry": 0.29, "isotope": "73Ge", "quadrupole_coupling_size_MHz": 28.3, "highest_NQR_line_MHz": 4.68}, "Se1": {"Vzz_1e21_V_per_m2": -13.1, "asymmetry": 0.68}, "Se2": {"Vzz_1e21_V_per_m2": 10.5, "asymmetry": 0.25}}}, "ground_state": {"method": "r²SCAN+rVV10", "program": "dft", "energy_above_hull_meV_per_atom": 66, "magnetic_order": "none"}, "notes_on_the_results": {"notes": ["The remaining notes are on the crystal's structure and ground state.", "The crystal's relaxation moved far from the starting structure.", "The crystal's strongest bonds, judged by their lengths, formed layers before its relaxation, and now form a three-dimensional network.", "Another structure of this formula, one from Alexandria in space group Pm, lies 29 meV per atom below the crystal.", "At its size, the gap in r²SCAN+rVV10 is typically 20 to 40% too narrow, by our tests, and can be under half the real one."]}, "run_times": {"this_property": ["r²SCAN+rVV10 single point with electric field gradients (8 atoms, 196 k-points): 37 s on 4 vCPUs (Intel Xeon)."]}}